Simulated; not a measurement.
{"material": "amorphous Nd₀.₉Sc₀.₁O₁.₅ on GaN", "family": "amorphous insulators on GaN and silicon carbide", "design": {"channel": "GaN", "host": "Nd", "guest": "Sc", "share": 0.1, "nitrogen": 0}, "what": "one periodic stack of partly crystallised Nd₀.₉Sc₀.₁O₁.₅ and GaN(0001), with two interfaces", "formula": "Ga120Nd36Sc4H18N120O69", "method": "Quenched from the melt with the learned potential PET-MAD, and partly relaxed in r²SCAN (our DFT code) with the channel's inner planes held. The barriers use this stack's line-up, HSE06 edges for the channel, and dielectric-dependent PBE0 edges for the vibrating glass. The channel is two mirrored halves, whose backs are capped with hydrogen and face each other across a gap.", "check_against_measurements": {"summary": "Barriers for holes were compared with 18 photoemission values from three groups, mostly of simple oxides on GaN. A change of insulator within one group's values was 0.63 eV off, against 1.03 eV for predicting no change, but among the metal oxides alone it was hardly better than predicting no change. Barriers for electrons failed the same check (1.6 eV off, no better than no change), and oxynitrides, the interface's own dipole and the other properties are unchecked.", "properties": {"barrier for holes": {"bar": "missed, with an error in a change of 0.63 eV, where 0.5 was allowed and predicting no change gives 1.03", "least_change_taken_as_resolved": "0.65 eV"}}, "failed": {"barrier for electrons": "an error in a change of 1.63 eV, against a bar of 0.50 and 1.60 for predicting no change"}}, "known_limit": "Against 12 measured cases on GaN and SiC, ten of this method's conduction edges were within about 0.8 eV, as often high as low. MgO's was about 3 eV too low, and that of an oxide of Al and Ti 1.5 eV too high. So a change in the barrier for electrons between insulators was no better than predicting none. Where our DFT code holds a lanthanide's 4f shell in the core, it uses pslibrary's PAW files with an added f projector. That projector was set by agreement with VASP, so a repeat in VASP isn't wholly independent.", "caveats": ["The learned potential treated Nd as La. DFT has Nd with its 4f shell in the core, so the edges leave out any 4f levels.", "By our own rule, a cell is partly crystallised if its cations' strongest Bragg peak is over half a perfect crystal's. Glassy ones have 0.15 to 0.4 of it, and some lie between.", "The hybrid's gaps of these glasses can miss those of real films by about 2 eV either way. Silica's is 9.9 eV against a measured 8.9 (Afanas'ev and Stesmans, 2000), and MgO's barriers on GaN are 2.3 eV for holes and 0.1 for electrons, against a measured 1.2 and 2.8 (Supardan and colleagues, 2019)."], "quench_ps": 13.8, "partly_crystallised": true, "strongest_bragg_peak_of_the_cations": 0.56, "barriers_ev": {"electrons": 1.955, "holes": 0.04}, "r2scan_gap_at_one_k_point_ev": 2.034, "largest_force_left_ev_angstrom": 0.321, "structure_from_learned_potential": {"lattice_angstrom": [[9.567, 5.524, 0.0], [-9.567, 5.524, 0.0], [0.0, 0.0, 49.355]], "sites_fractional": [["Ga", 0.0087, 0.4991, 0.5678], ["Ga", 0.1701, 0.8343, 0.5715], ["Ga", 0.9989, 0.0017, 0.5696], ["Ga", 0.1746, 0.3281, 0.5695], ["Ga", 0.337, 0.6667, 0.5701], ["Ga", 0.3456, 0.1677, 0.5687], ["Ga", 0.5023, 0.4988, 0.5576], ["Ga", 0.663, 0.8221, 0.5694], ["Ga", 0.4995, 0.9945, 0.5694], ["Ga", 0.675, 0.349, 0.5702], ["Ga", 0.8373, 0.6664, 0.5591], ["Ga", 0.8276, 0.1601, 0.5701], ["N", 0.1726, 0.6697, 0.5562], ["N", 0.3341, 0.9962, 0.5559], ["N", 0.1725, 0.1623, 0.5561], ["N", 0.3342, 0.4988, 0.5549], ["N", 0.5029, 0.8299, 0.5556], ["N", 0.5062, 0.3342, 0.5539], ["N", 0.6703, 0.6646, 0.5524], ["N", 0.8288, 0.994, 0.5563], ["N", 0.6656, 0.1722, 0.5574], ["N", 0.8428, 0.5019, 0.554], ["N", 0.0033, 0.8362, 0.5561], ["N", 0.0034, 0.3264, 0.5569], ["Ga", 0.1678, 0.6681, 0.5165], ["Ga", 0.3335, 0.9988, 0.5164], ["Ga", 0.1677, 0.1663, 0.5164], ["Ga", 0.3297, 0.5001, 0.5147], ["Ga", 0.5001, 0.8331, 0.5162], ["Ga", 0.5005, 0.3298, 0.5143], ["Ga", 0.6677, 0.6693, 0.5128], ["Ga", 0.8328, 0.9997, 0.5165], ["Ga", 0.6663, 0.1668, 0.517], ["Ga", 0.8341, 0.4972, 0.5144], ["Ga", 0.0043, 0.8373, 0.5153], ["Ga", 0.9999, 0.3313, 0.5166], ["N", 0.0, 0.5, 0.5029], ["N", 0.1667, 0.8333, 0.5029], ["N", 0.0, 0.0, 0.5029], ["N", 0.1667, 0.3333, 0.5029], ["N", 0.3333, 0.6667, 0.5029], ["N", 0.3333, 0.1667, 0.5029], ["N", 0.5, 0.5, 0.5029], ["N", 0.6667, 0.8333, 0.5029], ["N", 0.5, 0.0, 0.5029], ["N", 0.6667, 0.3333, 0.5029], ["N", 0.8333, 0.6667, 0.5029], ["N", 0.8333, 0.1667, 0.5029], ["Ga", 0.0, 0.5, 0.4632], ["Ga", 0.1667, 0.8333, 0.4632], ["Ga", 0.0, 0.0, 0.4632], ["Ga", 0.1667, 0.3333, 0.4632], ["Ga", 0.3333, 0.6667, 0.4632], ["Ga", 0.3333, 0.1667, 0.4632], ["Ga", 0.5, 0.5, 0.4632], ["Ga", 0.6667, 0.8333, 0.4632], ["Ga", 0.5, 0.0, 0.4632], ["Ga", 0.6667, 0.3333, 0.4632], ["Ga", 0.8333, 0.6667, 0.4632], ["Ga", 0.8333, 0.1667, 0.4632], ["N", 0.1667, 0.6667, 0.4503], ["N", 0.3333, 1.0, 0.4503], ["N", 0.1667, 0.1667, 0.4503], ["N", 0.3333, 0.5, 0.4503], ["N", 0.5, 0.8333, 0.4503], ["N", 0.5, 0.3333, 0.4503], ["N", 0.6667, 0.6667, 0.4503], ["N", 0.8333, 1.0, 0.4503], ["N", 0.6667, 0.1667, 0.4503], ["N", 0.8333, 0.5, 0.4503], ["N", 0.0, 0.8333, 0.4503], ["N", 1.0, 0.3333, 0.4503], ["Ga", 0.1667, 0.6667, 0.4106], ["Ga", 0.3333, 1.0, 0.4106], ["Ga", 0.1667, 0.1667, 0.4106], ["Ga", 0.3333, 0.5, 0.4106], ["Ga", 0.5, 0.8333, 0.4106], ["Ga", 0.5, 0.3333, 0.4106], ["Ga", 0.6667, 0.6667, 0.4106], ["Ga", 0.8333, 1.0, 0.4106], ["Ga", 0.6667, 0.1667, 0.4106], ["Ga", 0.8333, 0.5, 0.4106], ["Ga", 0.0, 0.8333, 0.4106], ["Ga", 1.0, 0.3333, 0.4106], ["N", 0.0, 0.5, 0.3976], ["N", 0.1667, 0.8333, 0.3976], ["N", 0.0, 0.0, 0.3976], ["N", 0.1667, 0.3333, 0.3976], ["N", 0.3333, 0.6667, 0.3976], ["N", 0.3333, 0.1667, 0.3976], ["N", 0.5, 0.5, 0.3976], ["N", 0.6667, 0.8333, 0.3976], ["N", 0.5, 0.0, 0.3976], ["N", 0.6667, 0.3333, 0.3976], ["N", 0.8333, 0.6667, 0.3976], ["N", 0.8333, 0.1667, 0.3976], ["Ga", 0.0, 0.5, 0.358], ["Ga", 0.1667, 0.8333, 0.358], ["Ga", 0.0, 0.0, 0.358], ["Ga", 0.1667, 0.3333, 0.358], ["Ga", 0.3333, 0.6667, 0.358], ["Ga", 0.3333, 0.1667, 0.358], ["Ga", 0.5, 0.5, 0.358], ["Ga", 0.6667, 0.8333, 0.358], ["Ga", 0.5, 0.0, 0.358], ["Ga", 0.6667, 0.3333, 0.358], ["Ga", 0.8333, 0.6667, 0.358], ["Ga", 0.8333, 0.1667, 0.358], ["N", 0.1667, 0.6667, 0.345], ["N", 0.3333, 1.0, 0.345], ["N", 0.1667, 0.1667, 0.345], ["N", 0.3333, 0.5, 0.345], ["N", 0.5, 0.8333, 0.345], ["N", 0.5, 0.3333, 0.345], ["N", 0.6667, 0.6667, 0.345], ["N", 0.8333, 1.0, 0.345], ["N", 0.6667, 0.1667, 0.345], ["N", 0.8333, 0.5, 0.345], ["N", 0.0, 0.8333, 0.345], ["N", 1.0, 0.3333, 0.345], ["H", 0.3333, 1.0, 0.3244], ["H", 0.1667, 0.1667, 0.3244], ["H", 0.3333, 0.5, 0.3244], ["H", 0.5, 0.8333, 0.3244], ["H", 0.6667, 0.6667, 0.3244], ["H", 0.6667, 0.1667, 0.3244], ["H", 0.8333, 0.5, 0.3244], ["H", 0.0, 0.8333, 0.3244], ["H", 1.0, 0.3333, 0.3244], ["Ga", 0.0013, 0.5021, 0.9979], ["Ga", 0.166, 0.8436, 0.9994], ["Ga", 0.0007, 0.0008, 0.0104], ["Ga", 0.1614, 0.3328, 0.9964], ["Ga", 0.3381, 0.6694, 0.9968], ["Ga", 0.3362, 0.1678, 0.008], ["Ga", 0.5008, 0.5021, 0.9994], ["Ga", 0.6773, 0.8297, 0.0], ["Ga", 0.4998, 0.9998, 0.9994], ["Ga", 0.6695, 0.3301, 0.9982], ["Ga", 0.831, 0.6609, 0.0005], ["Ga", 0.8277, 0.1593, 0.0005], ["N", 0.1702, 0.6738, 0.0105], ["N", 0.3341, 0.0002, 0.0142], ["N", 0.1689, 0.1704, 0.0131], ["N", 0.3295, 0.4983, 0.0113], ["N", 0.5067, 0.8333, 0.0113], ["N", 0.5036, 0.3348, 0.0125], ["N", 0.667, 0.6621, 0.014], ["N", 0.8339, 0.9994, 0.0152], ["N", 0.6638, 0.1646, 0.0133], ["N", 0.8337, 0.4961, 0.0127], ["N", 0.9971, 0.8313, 0.0144], ["N", 0.9973, 0.3313, 0.0117], ["Ga", 0.1674, 0.6667, 0.0513], ["Ga", 0.3338, 0.9978, 0.0538], ["Ga", 0.168, 0.1704, 0.0545], ["Ga", 0.3328, 0.5005, 0.0514], ["Ga", 0.5004, 0.8326, 0.0516], ["Ga", 0.504, 0.3367, 0.0531], ["Ga", 0.6668, 0.6663, 0.053], ["Ga", 0.8301, 0.9999, 0.0545], ["Ga", 0.6659, 0.1668, 0.0525], ["Ga", 0.8338, 0.4988, 0.0522], ["Ga", 0.9995, 0.8297, 0.0541], ["Ga", 0.9998, 0.3336, 0.0517], ["N", 0.0, 0.5, 0.0656], ["N", 0.1667, 0.8333, 0.0656], ["N", 0.0, 0.0, 0.0656], ["N", 0.1667, 0.3333, 0.0656], ["N", 0.3333, 0.6667, 0.0656], ["N", 0.3333, 0.1667, 0.0656], ["N", 0.5, 0.5, 0.0656], ["N", 0.6667, 0.8333, 0.0656], ["N", 0.5, 0.0, 0.0656], ["N", 0.6667, 0.3333, 0.0656], ["N", 0.8333, 0.6667, 0.0656], ["N", 0.8333, 0.1667, 0.0656], ["Ga", 0.0, 0.5, 0.1052], ["Ga", 0.1667, 0.8333, 0.1052], ["Ga", 0.0, 0.0, 0.1052], ["Ga", 0.1667, 0.3333, 0.1052], ["Ga", 0.3333, 0.6667, 0.1052], ["Ga", 0.3333, 0.1667, 0.1052], ["Ga", 0.5, 0.5, 0.1052], ["Ga", 0.6667, 0.8333, 0.1052], ["Ga", 0.5, 0.0, 0.1052], ["Ga", 0.6667, 0.3333, 0.1052], ["Ga", 0.8333, 0.6667, 0.1052], ["Ga", 0.8333, 0.1667, 0.1052], ["N", 0.1667, 0.6667, 0.1182], ["N", 0.3333, 1.0, 0.1182], ["N", 0.1667, 0.1667, 0.1182], ["N", 0.3333, 0.5, 0.1182], ["N", 0.5, 0.8333, 0.1182], ["N", 0.5, 0.3333, 0.1182], ["N", 0.6667, 0.6667, 0.1182], ["N", 0.8333, 1.0, 0.1182], ["N", 0.6667, 0.1667, 0.1182], ["N", 0.8333, 0.5, 0.1182], ["N", 0.0, 0.8333, 0.1182], ["N", 1.0, 0.3333, 0.1182], ["Ga", 0.1667, 0.6667, 0.1579], ["Ga", 0.3333, 1.0, 0.1579], ["Ga", 0.1667, 0.1667, 0.1579], ["Ga", 0.3333, 0.5, 0.1579], ["Ga", 0.5, 0.8333, 0.1579], ["Ga", 0.5, 0.3333, 0.1579], ["Ga", 0.6667, 0.6667, 0.1579], ["Ga", 0.8333, 1.0, 0.1579], ["Ga", 0.6667, 0.1667, 0.1579], ["Ga", 0.8333, 0.5, 0.1579], ["Ga", 0.0, 0.8333, 0.1579], ["Ga", 1.0, 0.3333, 0.1579], ["N", 0.0, 0.5, 0.1708], ["N", 0.1667, 0.8333, 0.1708], ["N", 0.0, 0.0, 0.1708], ["N", 0.1667, 0.3333, 0.1708], ["N", 0.3333, 0.6667, 0.1708], ["N", 0.3333, 0.1667, 0.1708], ["N", 0.5, 0.5, 0.1708], ["N", 0.6667, 0.8333, 0.1708], ["N", 0.5, 0.0, 0.1708], ["N", 0.6667, 0.3333, 0.1708], ["N", 0.8333, 0.6667, 0.1708], ["N", 0.8333, 0.1667, 0.1708], ["Ga", 0.0, 0.5, 0.2105], ["Ga", 0.1667, 0.8333, 0.2105], ["Ga", 0.0, 0.0, 0.2105], ["Ga", 0.1667, 0.3333, 0.2105], ["Ga", 0.3333, 0.6667, 0.2105], ["Ga", 0.3333, 0.1667, 0.2105], ["Ga", 0.5, 0.5, 0.2105], ["Ga", 0.6667, 0.8333, 0.2105], ["Ga", 0.5, 0.0, 0.2105], ["Ga", 0.6667, 0.3333, 0.2105], ["Ga", 0.8333, 0.6667, 0.2105], ["Ga", 0.8333, 0.1667, 0.2105], ["N", 0.1667, 0.6667, 0.2235], ["N", 0.3333, 1.0, 0.2235], ["N", 0.1667, 0.1667, 0.2235], ["N", 0.3333, 0.5, 0.2235], ["N", 0.5, 0.8333, 0.2235], ["N", 0.5, 0.3333, 0.2235], ["N", 0.6667, 0.6667, 0.2235], ["N", 0.8333, 1.0, 0.2235], ["N", 0.6667, 0.1667, 0.2235], ["N", 0.8333, 0.5, 0.2235], ["N", 0.0, 0.8333, 0.2235], ["N", 1.0, 0.3333, 0.2235], ["H", 0.3333, 1.0, 0.2441], ["H", 0.1667, 0.1667, 0.2441], ["H", 0.3333, 0.5, 0.2441], ["H", 0.5, 0.8333, 0.2441], ["H", 0.6667, 0.6667, 0.2441], ["H", 0.6667, 0.1667, 0.2441], ["H", 0.8333, 0.5, 0.2441], ["H", 0.0, 0.8333, 0.2441], ["H", 1.0, 0.3333, 0.2441], ["Sc", 0.2885, 0.4401, 0.6843], ["O", 0.2954, 0.6217, 0.8328], ["O", 0.5766, 0.1919, 0.7215], ["Nd", 0.9334, 0.6362, 0.6272], ["O", 0.1793, 0.1161, 0.8557], ["O", 0.8704, 0.2121, 0.7229], ["O", 0.2676, 0.1938, 0.7361], ["O", 0.5135, 0.5028, 0.9629], ["O", 0.6502, 0.7463, 0.6035], ["O", 0.5937, 0.7651, 0.8432], ["Nd", 0.944, 0.5464, 0.8785], ["Nd", 0.1719, 0.712, 0.8092], ["O", 0.0464, 0.6226, 0.6635], ["O", 0.9915, 0.0086, 0.6067], ["Nd", 0.154, 0.9168, 0.8769], ["O", 0.3108, 0.9163, 0.9089], ["Nd", 0.7224, 0.2148, 0.758], ["Nd", 0.3468, 0.7625, 0.7343], ["O", 0.2085, 0.3287, 0.6065], ["O", 0.0296, 0.066, 0.7704], ["O", 0.3493, 0.6441, 0.6063], ["O", 0.0079, 0.4986, 0.6046], ["Nd", 0.7484, 0.773, 0.8776], ["O", 0.1548, 0.8955, 0.9641], ["Nd", 0.0086, 0.3243, 0.6286], ["Nd", 0.369, 0.1438, 0.698], ["O", 0.3097, 0.4203, 0.776], ["O", 0.9655, 0.7382, 0.91], ["O", 0.5948, 0.0141, 0.8547], ["Nd", 0.4625, 0.1331, 0.9281], ["O", 0.473, 0.0652, 0.6642], ["O", 0.6928, 0.3068, 0.8395], ["Nd", 0.8901, 0.3023, 0.8219], ["O", 0.7935, 0.1121, 0.9648], ["O", 0.5847, 0.9041, 0.7301], ["Nd", 0.0168, 0.979, 0.8148], ["O", 0.7661, 0.385, 0.9063], ["O", 0.9383, 0.843, 0.7332], ["Nd", 0.773, 0.8859, 0.7539], ["O", 0.4594, 0.3463, 0.9169], ["Nd", 0.4232, 0.3474, 0.8702], ["O", 0.6986, 0.4153, 0.6054], ["Nd", 0.4762, 0.0989, 0.8265], ["O", 0.6768, 0.5431, 0.8705], ["Nd", 0.1089, 0.2933, 0.7515], ["Sc", 0.6799, 0.2022, 0.8781], ["Nd", 0.8663, 0.2951, 0.9383], ["O", 0.9602, 0.5389, 0.8284], ["O", 0.6617, 0.6458, 0.7631], ["Nd", 0.9522, 0.8883, 0.9449], ["O", 0.4684, 0.9892, 0.963], ["O", 0.3835, 0.5969, 0.6589], ["Nd", 0.5914, 0.8951, 0.9405], ["O", 0.2452, 0.3707, 0.8904], ["O", 0.5414, 0.7288, 0.9039], ["Nd", 0.3821, 0.8059, 0.6401], ["O", 0.2209, 0.5084, 0.7169], ["O", 0.1716, 0.9985, 0.6722], ["O", 0.7769, 0.8759, 0.7995], ["O", 0.494, 0.4204, 0.8189], ["O", 0.9032, 0.3022, 0.8727], ["Nd", 0.7843, 0.9025, 0.6348], ["Nd", 0.4457, 0.3203, 0.7713], ["Nd", 0.8585, 0.624, 0.7584], ["O", 0.2379, 0.9061, 0.7262], ["Sc", 0.7014, 0.9612, 0.826], ["O", 0.6096, 0.9088, 0.6578], ["O", 0.323, 0.0882, 0.7862], ["O", 0.697, 0.3939, 0.7791], ["O", 0.9409, 0.7933, 0.8484], ["O", 0.1625, 0.6309, 0.8943], ["Nd", 0.0189, 0.7926, 0.6936], ["O", 0.4911, 0.9711, 0.6062], ["Nd", 0.3328, 0.4677, 0.9336], ["O", 0.653, 0.1016, 0.9142], ["Nd", 0.7309, 0.5263, 0.8251], ["O", 0.1488, 0.3093, 0.9597], ["O", 0.6726, 0.321, 0.9607], ["Nd", 0.1999, 0.0751, 0.63], ["O", 0.7311, 0.8357, 0.9642], ["Nd", 0.3982, 0.7657, 0.8704], ["O", 0.87, 0.7683, 0.6544], ["O", 0.9021, 0.0904, 0.8371], ["Nd", 0.6877, 0.5088, 0.9341], ["Nd", 0.9754, 0.4259, 0.6955], ["O", 0.1476, 0.8382, 0.6085], ["O", 0.0526, 0.8117, 0.7836], ["Nd", 0.4495, 0.6138, 0.803], ["Nd", 0.6162, 0.1903, 0.6281], ["O", 0.4742, 0.1686, 0.8756], ["O", 0.0074, 0.5037, 0.9605], ["O", 0.3727, 0.3345, 0.6645], ["O", 0.8539, 0.6689, 0.964], ["Sc", 0.1597, 0.9872, 0.756], ["O", 0.1013, 0.3346, 0.6701], ["O", 0.2824, 0.8801, 0.8425], ["O", 0.8092, 0.1475, 0.6073], ["O", 0.6651, 0.0873, 0.8003], ["Nd", 0.1741, 0.723, 0.9382], ["Nd", 0.0343, 0.1869, 0.8789], ["O", 0.9257, 0.9789, 0.9036], ["O", 0.3507, 0.6782, 0.9589], ["O", 0.8078, 0.2734, 0.6607], ["O", 0.9557, 0.3339, 0.7773], ["Nd", 0.6613, 0.0729, 0.693], ["Nd", 0.4303, 0.493, 0.6253], ["O", 0.9316, 0.5743, 0.7204], ["O", 0.3969, 0.1915, 0.6046], ["O", 0.3421, 0.7285, 0.7776]]}, "structure_after_r2scan": {"lattice_angstrom": [[9.567, 5.524, 0.0], [-9.567, 5.524, 0.0], [0.0, 0.0, 49.355]], "sites_fractional": [["Ga", 0.0075, 0.5001, 0.5692], ["Ga", 0.1667, 0.8298, 0.5714], ["Ga", 0.0027, 0.0056, 0.5701], ["Ga", 0.1698, 0.3304, 0.5703], ["Ga", 0.3397, 0.6671, 0.5715], ["Ga", 0.3407, 0.1713, 0.5708], ["Ga", 0.5014, 0.4992, 0.5596], ["Ga", 0.6656, 0.8263, 0.5698], ["Ga", 0.4979, 0.996, 0.57], ["Ga", 0.6745, 0.3466, 0.5714], ["Ga", 0.8359, 0.6687, 0.5608], ["Ga", 0.8285, 0.1613, 0.5709], ["N", 0.1734, 0.6682, 0.5566], ["N", 0.3313, 0.9986, 0.5569], ["N", 0.1718, 0.1674, 0.556], ["N", 0.3335, 0.4989, 0.5552], ["N", 0.5037, 0.8323, 0.556], ["N", 0.506, 0.3344, 0.555], ["N", 0.6683, 0.6654, 0.5529], ["N", 0.8317, 0.9968, 0.5565], ["N", 0.6658, 0.1715, 0.5576], ["N", 0.8412, 0.5035, 0.555], ["N", 0.003, 0.8373, 0.556], ["N", 0.0004, 0.3285, 0.5568], ["Ga", 0.1681, 0.6676, 0.517], ["Ga", 0.3331, 0.9995, 0.5172], ["Ga", 0.1678, 0.1672, 0.5168], ["Ga", 0.33, 0.5001, 0.5154], ["Ga", 0.5001, 0.8334, 0.5168], ["Ga", 0.5004, 0.3301, 0.5153], ["Ga", 0.6672, 0.6688, 0.5135], ["Ga", 0.8332, 0.0002, 0.5169], ["Ga", 0.6665, 0.1668, 0.5174], ["Ga", 0.8342, 0.4979, 0.5153], ["Ga", 0.0036, 0.837, 0.5158], ["Ga", 0.9996, 0.3317, 0.517], ["N", 0.0, 0.5, 0.5029], ["N", 0.1667, 0.8333, 0.5029], ["N", 0.0, 0.0, 0.5029], ["N", 0.1667, 0.3333, 0.5029], ["N", 0.3333, 0.6667, 0.5029], ["N", 0.3333, 0.1667, 0.5029], ["N", 0.5, 0.5, 0.5029], ["N", 0.6667, 0.8333, 0.5029], ["N", 0.5, 0.0, 0.5029], ["N", 0.6667, 0.3333, 0.5029], ["N", 0.8333, 0.6667, 0.5029], ["N", 0.8333, 0.1667, 0.5029], ["Ga", 0.0, 0.5, 0.4632], ["Ga", 0.1667, 0.8333, 0.4632], ["Ga", 0.0, 0.0, 0.4632], ["Ga", 0.1667, 0.3333, 0.4632], ["Ga", 0.3333, 0.6667, 0.4632], ["Ga", 0.3333, 0.1667, 0.4632], ["Ga", 0.5, 0.5, 0.4632], ["Ga", 0.6667, 0.8333, 0.4632], ["Ga", 0.5, 0.0, 0.4632], ["Ga", 0.6667, 0.3333, 0.4632], ["Ga", 0.8333, 0.6667, 0.4632], ["Ga", 0.8333, 0.1667, 0.4632], ["N", 0.1667, 0.6667, 0.4503], ["N", 0.3333, 1.0, 0.4503], ["N", 0.1667, 0.1667, 0.4503], ["N", 0.3333, 0.5, 0.4503], ["N", 0.5, 0.8333, 0.4503], ["N", 0.5, 0.3333, 0.4503], ["N", 0.6667, 0.6667, 0.4503], ["N", 0.8333, 1.0, 0.4503], ["N", 0.6667, 0.1667, 0.4503], ["N", 0.8333, 0.5, 0.4503], ["N", 0.0, 0.8333, 0.4503], ["N", 1.0, 0.3333, 0.4503], ["Ga", 0.1667, 0.6667, 0.4106], ["Ga", 0.3333, 1.0, 0.4106], ["Ga", 0.1667, 0.1667, 0.4106], ["Ga", 0.3333, 0.5, 0.4106], ["Ga", 0.5, 0.8333, 0.4106], ["Ga", 0.5, 0.3333, 0.4106], ["Ga", 0.6667, 0.6667, 0.4106], ["Ga", 0.8333, 1.0, 0.4106], ["Ga", 0.6667, 0.1667, 0.4106], ["Ga", 0.8333, 0.5, 0.4106], ["Ga", 0.0, 0.8333, 0.4106], ["Ga", 1.0, 0.3333, 0.4106], ["N", 0.0, 0.5, 0.3976], ["N", 0.1667, 0.8333, 0.3976], ["N", 0.0, 0.0, 0.3976], ["N", 0.1667, 0.3333, 0.3976], ["N", 0.3333, 0.6667, 0.3976], ["N", 0.3333, 0.1667, 0.3976], ["N", 0.5, 0.5, 0.3976], ["N", 0.6667, 0.8333, 0.3976], ["N", 0.5, 0.0, 0.3976], ["N", 0.6667, 0.3333, 0.3976], ["N", 0.8333, 0.6667, 0.3976], ["N", 0.8333, 0.1667, 0.3976], ["Ga", 0.0, 0.5, 0.358], ["Ga", 0.1667, 0.8333, 0.358], ["Ga", 0.0, 0.0, 0.358], ["Ga", 0.1667, 0.3333, 0.358], ["Ga", 0.3333, 0.6667, 0.358], ["Ga", 0.3333, 0.1667, 0.358], ["Ga", 0.5, 0.5, 0.358], ["Ga", 0.6667, 0.8333, 0.358], ["Ga", 0.5, 0.0, 0.358], ["Ga", 0.6667, 0.3333, 0.358], ["Ga", 0.8333, 0.6667, 0.358], ["Ga", 0.8333, 0.1667, 0.358], ["N", 0.1667, 0.6667, 0.345], ["N", 0.3333, 1.0, 0.345], ["N", 0.1667, 0.1667, 0.345], ["N", 0.3333, 0.5, 0.345], ["N", 0.5, 0.8333, 0.345], ["N", 0.5, 0.3333, 0.345], ["N", 0.6667, 0.6667, 0.345], ["N", 0.8333, 1.0, 0.345], ["N", 0.6667, 0.1667, 0.345], ["N", 0.8333, 0.5, 0.345], ["N", 0.0, 0.8333, 0.345], ["N", 1.0, 0.3333, 0.345], ["H", 0.3333, 1.0, 0.3244], ["H", 0.1667, 0.1667, 0.3244], ["H", 0.3333, 0.5, 0.3244], ["H", 0.5, 0.8333, 0.3244], ["H", 0.6667, 0.6667, 0.3244], ["H", 0.6667, 0.1667, 0.3244], ["H", 0.8333, 0.5, 0.3244], ["H", 0.0, 0.8333, 0.3244], ["H", 1.0, 0.3333, 0.3244], ["Ga", 0.002, 0.5033, 0.9966], ["Ga", 0.1616, 0.8404, 1.0], ["Ga", 0.9992, 0.999, 0.0083], ["Ga", 0.1628, 0.3341, 0.9967], ["Ga", 0.3392, 0.6697, 0.9961], ["Ga", 0.3349, 0.1677, 0.0068], ["Ga", 0.5008, 0.5043, 0.9979], ["Ga", 0.6807, 0.832, 0.9986], ["Ga", 0.4964, 0.9993, 0.9976], ["Ga", 0.668, 0.3318, 0.9974], ["Ga", 0.8287, 0.6597, 0.9992], ["Ga", 0.8264, 0.1604, 0.9999], ["N", 0.1706, 0.673, 0.0105], ["N", 0.3322, 0.9998, 0.0138], ["N", 0.1673, 0.169, 0.0131], ["N", 0.3305, 0.5001, 0.0114], ["N", 0.5081, 0.8351, 0.0105], ["N", 0.5021, 0.3359, 0.012], ["N", 0.6666, 0.6638, 0.0135], ["N", 0.8347, 0.0015, 0.0147], ["N", 0.6605, 0.1643, 0.0127], ["N", 0.8341, 0.4964, 0.0123], ["N", 0.9931, 0.8293, 0.0147], ["N", 0.9969, 0.3324, 0.0114], ["Ga", 0.1674, 0.6664, 0.051], ["Ga", 0.3339, 0.9981, 0.0532], ["Ga", 0.1672, 0.1695, 0.0539], ["Ga", 0.3332, 0.5009, 0.0511], ["Ga", 0.501, 0.833, 0.0508], ["Ga", 0.5037, 0.3368, 0.0525], ["Ga", 0.6669, 0.6666, 0.0523], ["Ga", 0.8306, 0.0001, 0.0538], ["Ga", 0.6652, 0.1666, 0.0518], ["Ga", 0.834, 0.499, 0.0516], ["Ga", 0.9986, 0.8301, 0.0538], ["Ga", 0.9995, 0.3339, 0.0512], ["N", 0.0, 0.5, 0.0656], ["N", 0.1667, 0.8333, 0.0656], ["N", 0.0, 0.0, 0.0656], ["N", 0.1667, 0.3333, 0.0656], ["N", 0.3333, 0.6667, 0.0656], ["N", 0.3333, 0.1667, 0.0656], ["N", 0.5, 0.5, 0.0656], ["N", 0.6667, 0.8333, 0.0656], ["N", 0.5, 0.0, 0.0656], ["N", 0.6667, 0.3333, 0.0656], ["N", 0.8333, 0.6667, 0.0656], ["N", 0.8333, 0.1667, 0.0656], ["Ga", 0.0, 0.5, 0.1052], ["Ga", 0.1667, 0.8333, 0.1052], ["Ga", 0.0, 0.0, 0.1052], ["Ga", 0.1667, 0.3333, 0.1052], ["Ga", 0.3333, 0.6667, 0.1052], ["Ga", 0.3333, 0.1667, 0.1052], ["Ga", 0.5, 0.5, 0.1052], ["Ga", 0.6667, 0.8333, 0.1052], ["Ga", 0.5, 0.0, 0.1052], ["Ga", 0.6667, 0.3333, 0.1052], ["Ga", 0.8333, 0.6667, 0.1052], ["Ga", 0.8333, 0.1667, 0.1052], ["N", 0.1667, 0.6667, 0.1182], ["N", 0.3333, 1.0, 0.1182], ["N", 0.1667, 0.1667, 0.1182], ["N", 0.3333, 0.5, 0.1182], ["N", 0.5, 0.8333, 0.1182], ["N", 0.5, 0.3333, 0.1182], ["N", 0.6667, 0.6667, 0.1182], ["N", 0.8333, 1.0, 0.1182], ["N", 0.6667, 0.1667, 0.1182], ["N", 0.8333, 0.5, 0.1182], ["N", 0.0, 0.8333, 0.1182], ["N", 1.0, 0.3333, 0.1182], ["Ga", 0.1667, 0.6667, 0.1579], ["Ga", 0.3333, 1.0, 0.1579], ["Ga", 0.1667, 0.1667, 0.1579], ["Ga", 0.3333, 0.5, 0.1579], ["Ga", 0.5, 0.8333, 0.1579], ["Ga", 0.5, 0.3333, 0.1579], ["Ga", 0.6667, 0.6667, 0.1579], ["Ga", 0.8333, 1.0, 0.1579], ["Ga", 0.6667, 0.1667, 0.1579], ["Ga", 0.8333, 0.5, 0.1579], ["Ga", 0.0, 0.8333, 0.1579], ["Ga", 1.0, 0.3333, 0.1579], ["N", 0.0, 0.5, 0.1708], ["N", 0.1667, 0.8333, 0.1708], ["N", 0.0, 0.0, 0.1708], ["N", 0.1667, 0.3333, 0.1708], ["N", 0.3333, 0.6667, 0.1708], ["N", 0.3333, 0.1667, 0.1708], ["N", 0.5, 0.5, 0.1708], ["N", 0.6667, 0.8333, 0.1708], ["N", 0.5, 0.0, 0.1708], ["N", 0.6667, 0.3333, 0.1708], ["N", 0.8333, 0.6667, 0.1708], ["N", 0.8333, 0.1667, 0.1708], ["Ga", 0.0, 0.5, 0.2105], ["Ga", 0.1667, 0.8333, 0.2105], ["Ga", 0.0, 0.0, 0.2105], ["Ga", 0.1667, 0.3333, 0.2105], ["Ga", 0.3333, 0.6667, 0.2105], ["Ga", 0.3333, 0.1667, 0.2105], ["Ga", 0.5, 0.5, 0.2105], ["Ga", 0.6667, 0.8333, 0.2105], ["Ga", 0.5, 0.0, 0.2105], ["Ga", 0.6667, 0.3333, 0.2105], ["Ga", 0.8333, 0.6667, 0.2105], ["Ga", 0.8333, 0.1667, 0.2105], ["N", 0.1667, 0.6667, 0.2235], ["N", 0.3333, 1.0, 0.2235], ["N", 0.1667, 0.1667, 0.2235], ["N", 0.3333, 0.5, 0.2235], ["N", 0.5, 0.8333, 0.2235], ["N", 0.5, 0.3333, 0.2235], ["N", 0.6667, 0.6667, 0.2235], ["N", 0.8333, 1.0, 0.2235], ["N", 0.6667, 0.1667, 0.2235], ["N", 0.8333, 0.5, 0.2235], ["N", 0.0, 0.8333, 0.2235], ["N", 1.0, 0.3333, 0.2235], ["H", 0.3333, 1.0, 0.2441], ["H", 0.1667, 0.1667, 0.2441], ["H", 0.3333, 0.5, 0.2441], ["H", 0.5, 0.8333, 0.2441], ["H", 0.6667, 0.6667, 0.2441], ["H", 0.6667, 0.1667, 0.2441], ["H", 0.8333, 0.5, 0.2441], ["H", 0.0, 0.8333, 0.2441], ["H", 1.0, 0.3333, 0.2441], ["Sc", 0.2902, 0.4544, 0.6882], ["O", 0.2874, 0.6274, 0.8353], ["O", 0.5739, 0.1995, 0.722], ["Nd", 0.9222, 0.624, 0.63], ["O", 0.1595, 0.1043, 0.8511], ["O", 0.8517, 0.2199, 0.7239], ["O", 0.2957, 0.225, 0.7374], ["O", 0.5132, 0.5125, 0.9617], ["O", 0.6714, 0.7642, 0.6039], ["O", 0.5922, 0.774, 0.8412], ["Nd", 0.9491, 0.5386, 0.8798], ["Nd", 0.1653, 0.7164, 0.8119], ["O", 0.017, 0.6169, 0.668], ["O", 0.0104, 0.0195, 0.6071], ["Nd", 0.1242, 0.9107, 0.8745], ["O", 0.2546, 0.9405, 0.9124], ["Nd", 0.72, 0.2383, 0.7603], ["Nd", 0.2981, 0.7502, 0.736], ["O", 0.1908, 0.342, 0.6072], ["O", 0.0709, 0.0879, 0.772], ["O", 0.3663, 0.6509, 0.6071], ["O", 0.0052, 0.4984, 0.6058], ["Nd", 0.7376, 0.7753, 0.8763], ["O", 0.1367, 0.8827, 0.9653], ["Nd", 0.9996, 0.3273, 0.6311], ["Nd", 0.3683, 0.1577, 0.6984], ["O", 0.2945, 0.4189, 0.7807], ["O", 0.9173, 0.7088, 0.9076], ["O", 0.5869, 0.0169, 0.8537], ["Nd", 0.4515, 0.1356, 0.9254], ["O", 0.4655, 0.0617, 0.6647], ["O", 0.6883, 0.3153, 0.8414], ["Nd", 0.8785, 0.3055, 0.8229], ["O", 0.7841, 0.1167, 0.9644], ["O", 0.5374, 0.8751, 0.7252], ["Nd", 0.9889, 0.9734, 0.812], ["O", 0.7545, 0.3803, 0.9056], ["O", 0.8608, 0.7957, 0.7278], ["Nd", 0.6979, 0.8308, 0.7491], ["O", 0.4503, 0.3451, 0.9178], ["Nd", 0.4206, 0.3508, 0.87], ["O", 0.6956, 0.3995, 0.6073], ["Nd", 0.4701, 0.11, 0.8272], ["O", 0.6511, 0.5432, 0.8732], ["Nd", 0.1072, 0.2981, 0.7555], ["Sc", 0.6734, 0.2008, 0.8779], ["Nd", 0.8473, 0.3005, 0.9383], ["O", 0.9594, 0.5438, 0.8324], ["O", 0.6041, 0.6178, 0.7665], ["Nd", 0.949, 0.8681, 0.9409], ["O", 0.4508, 0.9776, 0.9614], ["O", 0.388, 0.606, 0.6615], ["Nd", 0.594, 0.9019, 0.9404], ["O", 0.2387, 0.3648, 0.8901], ["O", 0.5433, 0.7558, 0.9032], ["Nd", 0.4187, 0.8141, 0.6416], ["O", 0.2069, 0.5058, 0.7205], ["O", 0.1665, 0.0095, 0.6748], ["O", 0.7633, 0.8972, 0.7927], ["O", 0.4906, 0.4259, 0.8209], ["O", 0.902, 0.3015, 0.8746], ["Nd", 0.8067, 0.9177, 0.634], ["Nd", 0.4642, 0.3634, 0.7723], ["Nd", 0.8776, 0.6511, 0.7588], ["O", 0.2309, 0.9241, 0.7269], ["Sc", 0.6904, 0.9693, 0.8228], ["O", 0.6392, 0.9424, 0.6563], ["O", 0.3745, 0.1235, 0.7853], ["O", 0.7191, 0.4319, 0.7796], ["O", 0.9068, 0.7818, 0.8447], ["O", 0.1729, 0.6614, 0.8951], ["Nd", 0.017, 0.8014, 0.6954], ["O", 0.4835, 0.9779, 0.6066], ["Nd", 0.3281, 0.4617, 0.933], ["O", 0.6381, 0.0962, 0.9139], ["Nd", 0.7283, 0.5323, 0.8279], ["O", 0.1599, 0.3107, 0.9605], ["O", 0.6683, 0.3247, 0.96], ["Nd", 0.1928, 0.0228, 0.6307], ["O", 0.7446, 0.8502, 0.9633], ["Nd", 0.4031, 0.7823, 0.8684], ["O", 0.8967, 0.7922, 0.6528], ["O", 0.8881, 0.095, 0.8354], ["Nd", 0.682, 0.5096, 0.9306], ["Nd", 0.9762, 0.4302, 0.6987], ["O", 0.1305, 0.814, 0.6082], ["O", 0.0578, 0.8225, 0.7844], ["Nd", 0.4325, 0.6139, 0.8048], ["Nd", 0.6245, 0.1831, 0.6308], ["O", 0.4694, 0.1718, 0.8765], ["O", 0.0134, 0.5092, 0.9593], ["O", 0.375, 0.3474, 0.6699], ["O", 0.8392, 0.6574, 0.9629], ["Sc", 0.2117, 0.0344, 0.7595], ["O", 0.1077, 0.3632, 0.6713], ["O", 0.2761, 0.888, 0.8431], ["O", 0.812, 0.1454, 0.6082], ["O", 0.6604, 0.1125, 0.801], ["Nd", 0.1914, 0.7376, 0.9388], ["Nd", 0.032, 0.183, 0.8759], ["O", 0.9436, 0.9752, 0.8988], ["O", 0.3523, 0.6785, 0.9583], ["O", 0.807, 0.2787, 0.6622], ["O", 0.9493, 0.3345, 0.7793], ["Nd", 0.6514, 0.0787, 0.6961], ["Nd", 0.3997, 0.4657, 0.6288], ["O", 0.9978, 0.6146, 0.727], ["O", 0.3717, 0.2036, 0.6071], ["O", 0.326, 0.7286, 0.7795]]}, "definitions": "The barrier for holes is the channel's valence edge less the insulator's, and that for electrons is the insulator's conduction edge less the channel's. By our own rule, the glass's valence edge passes over one filled level for every 20 anions, which in oxides usually puts it 0.2 to 0.7 eV under the highest, and with nitrogen can put it further. Its conduction edge passes over up to as many empty levels that are spread over fewer than ten atoms.", "run_times": ["r²SCAN and HSE06 on the channel's crystal in our DFT code (4 atoms): 11 s on 16 vCPUs (Intel Xeon).", "melt, quench and vibrations of the glass with PET-MAD, 6 runs (95 atoms): 1,651 to 2,562 s each on 4 vCPUs (AMD EPYC).", "r²SCAN relaxation of the glass in our DFT code, 6 runs (95 atoms): 391 to 532 s each on 16 vCPUs (AMD EPYC, Intel Xeon).", "levels of the glass in our DFT code, once with HSE06 and twice with dielectric-dependent PBE0, 6 runs (95 atoms): 216 to 703 s each on 16 vCPUs (AMD EPYC, Intel Xeon).", "melt and quench of the insulator on the channel with PET-MAD, 10 runs (277 atoms): 896 to 1,455 s each on 16 vCPUs (AMD EPYC, Intel Xeon).", "r²SCAN relaxation of the stack in our DFT code, 10 runs (367 atoms): 586 to 1,243 s each on 16 vCPUs (AMD EPYC, Intel Xeon)."]}